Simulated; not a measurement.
{"formula": "Cd7ZnTe8", "space_group": "F-43m", "property": "dielectric response", "method": {"name": "r²SCAN perturbation theory for the field, and r²SCAN+rVV10 finite displacements for the vibrations, at 0 K", "program": "dft", "known_error": "In our tests against measurements, in r²SCAN, electronic permittivities of main-group and closed-shell compounds were typically 4% too high (65 crystals), and static ones under 20 were 4% off (85, mostly measured at room temperature)."}, "notes": ["In our tests on crystals that have gaps under 1.5 eV and no Pb or Bi, the electronic permittivity was up to 40% off.", "The indices and the reflectance, at normal incidence, hold well below the gap and above the vibrations, and the polarisability is by Clausius and Mossotti's relation.", "Tensors have x along a and y in the plane of a and b, and a Born tensor is that of the atom at its site's listed position, with a row for each direction of the field. An element's sites are numbered in the structure's order.", "The listed frequencies are harmonic, at Γ and transverse, with each degenerate set given once. Stability away from Γ wasn't calculated.", "The static permittivity is for a cell that keeps its shape, so it leaves out any part from a piezoelectric strain.", "The values leave out spin–orbit coupling.", "The remaining notes are on the crystal's structure and ground state.", "Without spin–orbit coupling, a narrow gap in r²SCAN+rVV10 of a compound of Sb, Te, Hg or Tl can be too wide as well as too narrow.", "With spin–orbit coupling a gap in r²SCAN+rVV10 is usually too narrow, so it needn't be nearer the real one than the gap without."], "caution": "Some of these results are doubtful; see the notes after them.", "values": {"static_permittivity": 10.5, "electronic_permittivity": 7.56, "ionic_permittivity": 2.95, "refractive_index": 2.75, "principal_refractive_indices": [2.75, 2.75, 2.75], "birefringence": 0.0, "reflectance_below_the_gap": 0.218, "electronic_polarisability_Å3_per_formula_unit": 88.4, "static_permittivity_tensor": [[10.5, 0, 0], [0, 10.5, 0], [0, 0, 10.5]], "electronic_permittivity_tensor": [[7.56, 0, 0], [0, 7.56, 0], [0, 0, 7.56]], "born_charges_e": [{"site": "Cd1", "mean": 2.17}, {"site": "Cd2", "mean": 2.21, "tensor": [[2.1, 0, 0], [0, 2.27, -0.06], [0, -0.06, 2.27]]}, {"site": "Zn", "mean": 2.14}, {"site": "Te1", "mean": -2.2, "tensor": [[-2.2, -0.09, -0.09], [-0.09, -2.2, -0.09], [-0.09, -0.09, -2.2]]}, {"site": "Te2", "mean": -2.19, "tensor": [[-2.19, 0.02, 0.02], [0.02, -2.19, 0.02], [0.02, 0.02, -2.19]]}], "infrared_active_frequencies_cm-1": [27, 39, 112, 134, 142, 149, 153, 158], "permittivity_that_each_adds": [0.0, 0.01, 0.02, 0.16, 1.91, 0.3, 0.05, 0.51], "other_optical_frequencies_cm-1": [27, 28, 33, 107, 131, 131, 145, 145, 147, 152], "highest_polar_longitudinal_frequency_cm-1": 174}, "structure": {"cell": {"a": 12.924}, "sites": [["Cd", "4a", 0, 0, 0], ["Cd", "24g", 0.0015, 0.25, 0.25], ["Zn", "4b", 0.5, 0.5, 0.5], ["Te", "16e", 0.3804, 0.3804, 0.3804], ["Te", "16e", 0.8749, 0.8749, 0.8749]], "relaxed_in": "r²SCAN+rVV10", "starting_structure": "an ordered model of a disordered alloy, made by putting other elements into a structure from the Materials Project or the Crystallography Open Database and relaxing it with the learned potential PET-OMat"}, "ground_state": {"method": "r²SCAN+rVV10", "program": "dft", "energy_above_hull_meV_per_atom": 7, "magnetic_order": "none"}, "notes_on_the_results": {"notes": ["The least direct gap is only 1.19 eV in r²SCAN, whose gaps are usually too narrow, so the electronic permittivity and the figures that follow from it may be too large. In our tests r²SCAN's ε∞ was 7% above measurement in GaAs, but 29% in Cu₂O, whose band edge has d states.", "Of the 2.95 that the ions add to the mean permittivity, 1.91 comes from the vibration at 142 cm⁻¹ (kinetic energy 52% Te and 48% Cd), 0.51 from that at 158 cm⁻¹ (68% Zn and 31% Te) and 0.30 from that at 149 cm⁻¹ (56% Te and 44% Cd). The lowest vibration that adds 0.1 or more is at 134 cm⁻¹ (87% Cd and 10% Te), and adds 0.16. The polar vibrations' mean frequency, weighted by what each adds and taken over inverse squares, is 145 cm⁻¹. That leaves out those under 134 cm⁻¹, which together add only 0.03.", "The lowest optical vibration's kinetic energy is 51% Cd and 47% Te, and the highest one's 68% Zn and 31% Te.", "The remaining notes are on the crystal's structure and ground state.", "The ground state's band edges weren't searched for again with spin–orbit coupling, so its gap with that may be too wide."]}, "run_times": {"this_property": ["r²SCAN+rVV10 finite-difference Γ-point phonons with their ground state (16 atoms, 4×4×4 k-mesh): 83 s on 16 vCPUs (AMD EPYC).", "r²SCAN DFPT permittivity and Born charges with their ground state (16 atoms, 4×4×4 k-mesh, 4×4×4 k-mesh for the density and further k-points of its own for the field's response): 60 s on 16 vCPUs (AMD EPYC).", "Together these used 38 vCPU-minutes."]}}